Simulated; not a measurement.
{"formula": "Sc2IrGa", "space_group": "P4/mmm", "property": "electric field gradients and quadrupole couplings", "method": {"name": "r²SCAN", "program": "dft", "known_error": "These runs use's own PAW data, which differ from the ground state's."}, "notes": ["The gradients are for atoms at rest. Vzz is the tensor's principal value of largest size. A coupling is the size of eQVzz/h, for the isotope's tabulated quadrupole moment Q (Stone, IAEA, INDC(NDS)-0833, 2021).", "Spin–orbit coupling is left out, which can move the gradients at and beside Ir. In our tests it moved some heavy elements' by next to nothing, and Bi's in Bi₂Se₃ by over half."], "caution": "Some of these results are doubtful; see the notes after them.", "structure": {"cell": {"a": 4.654, "c": 3.224}, "sites": [["Sc", "2e", 0, 0.5, 0.5], ["Ir", "1a", 0, 0, 0], ["Ga", "1c", 0.5, 0.5, 0]], "relaxed_in": "r²SCAN", "starting_structure": "a calculated one from the Alexandria database"}, "values": {"sites": {"Sc": {"Vzz_1e21_V_per_m2": -3.56, "asymmetry": 0.8, "isotope": "45Sc", "quadrupole_coupling_size_MHz": 18.9, "highest_NQR_line_MHz": 3.78}, "Ir": {"Vzz_1e21_V_per_m2": 4.59, "asymmetry": 0.0, "Vzz_axis": "along c", "isotope": "191Ir", "quadrupole_coupling_size_MHz": 90.6, "highest_NQR_line_MHz": 45.3}, "Ga": {"Vzz_1e21_V_per_m2": -1.03, "asymmetry": 0.0, "isotope": "69Ga", "quadrupole_coupling_size_MHz": 4.25, "highest_NQR_line_MHz": 2.13}}}, "ground_state": {"method": "r²SCAN", "program": "dft", "energy_above_hull_meV_per_atom": 22, "magnetic_order": "none"}, "notes_on_the_results": {"notes": ["By Löwdin's projections in the DFT code, Ir's d orbitals hold 8.06 electrons, and dxy + dx²−y² − (dxz + dyz)/2 − dz² is +0.05, with z along the axis of Vzz. These counts move charge from anions to cations, so they compare only between sites with like neighbours, and to about 0.03 electron. A positive imbalance makes Vzz more positive, but uneven p orbitals, which aren't counted, often outweigh it.", "The gradient at Ir is less sure than the known error says.", "At Sc and Ga, a coarser mesh of k-points may change the gradient by up to a quarter, or by 0.04 × 10²¹ V/m² where it is small.", "Where the asymmetry is near 1, Vzz's sign and axis say little.", "The remaining notes are on the crystal's structure and ground state.", "Another structure of this formula, one from OQMD in space group P4/mmm too but with its atoms arranged differently, lies 7 meV per atom below the crystal."]}, "run_times": {"this_property": ["r²SCAN single point with electric field gradients (4 atoms, 13,872 k-points): 48 s on 4 vCPUs (Intel Xeon).", "r²SCAN single point with electric field gradients on a coarser k-mesh as a check (4 atoms, 5,508 k-points): 30 s on 4 vCPUs (Intel Xeon).", "r²SCAN single point (4 atoms, 2,800 k-points): 21 s on 4 vCPUs (AMD EPYC).", "Together these used 6.6 vCPU-minutes."]}}